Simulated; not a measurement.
{"formula": "MgAuZnGa", "space_group": "R3m", "property": "orbital make-up of the electronic states", "method": {"name": "r²SCAN, with Löwdin's projections of the states", "program": "our DFT code", "known_error": "In our tests on 61 crystals, our DFT code and VASP agreed within 0.05 eV on a centre and 1 point on a share nine times in ten, but another choice of orbitals often changes a share by 10 to 60% of itself, and typically moves a centre by 0.1 eV, or by 0.3 for an early metal's d and 0.7 for a metal's p."}, "notes": ["Our DFT code projects the states on free atoms' orbitals, made orthogonal by Löwdin's method, and our own script averages over energy, so counts and shares are approximate.", "A shell's centre is the mean energy of the middle 80% of its filled states, over all its element's atoms, and its marks are the means around their 10% and 90% points. Its count includes its share of the bonds, so a formally empty shell has one too.", "In our tests against measurement (in arXiv:1505.05245 and arXiv:2007.11150), r²SCAN put the d states of Zn and Cd 1.6 to 3.2 eV too high.", "Energies are from the Fermi level, and states are counted down to −12 eV, or −17 for Zn 3d, Ga 4s and Ga 4p. A shell may have gaps between its marks, so its centre is a mean and needn't be a level. Weight in a distant band can pull a mark far out, and the centre too.", "Densities of states are of both spins, and are converged to about 5%, except beside narrow peaks and in dips. Those at the Fermi level are averaged over about 0.1 eV, so beside a steep edge they take in its tail.", "These states are calculated without spin–orbit coupling, which would split Au 5d."], "caution": "Some of these results are doubtful; see the notes after them.", "structure": {"cell": {"a": 4.358, "c": 13.229}, "sites": [["Mg", "3a", 0, 0, 0], ["Au", "3a", 0, 0, 0.2006], ["Zn", "3a", 0, 0, 0.7833], ["Ga", "3a", 0, 0, 0.5749]], "relaxed_in": "r²SCAN", "starting_structure": "a calculated one from the Alexandria database"}, "values": {"filled_shells": {"Au 5d": {"electrons_per_atom": 9.7, "centre_eV": -5.53, "lower_mark_eV": -6.8, "upper_mark_eV": -4.4}, "Zn 3d": {"electrons_per_atom": 10.0, "centre_eV": -7.59, "lower_mark_eV": -7.7, "upper_mark_eV": -7.0}, "Ga 4s": {"electrons_per_atom": 1.5, "centre_eV": -6.85, "lower_mark_eV": -9.5, "upper_mark_eV": -2.0}, "Ga 4p": {"electrons_per_atom": 3.3, "centre_eV": -3.25, "lower_mark_eV": -7.1, "upper_mark_eV": -0.7}}, "states_at_the_fermi_level_per_eV_per_atom": 0.26, "mean_states_per_eV_per_atom_in_ranges_from_the_fermi_level": {"−1.5 to 0 eV": 0.32, "−0.3 to 0 eV": 0.27, "0 to 0.3 eV": 0.27, "0 to 1.5 eV": 0.24}, "shares_at_the_fermi_level_percent": {"Ga 4p": 38, "Au 5d": 6, "Ga 4s": 5, "Zn 3d": 1, "the rest": 51}, "states_at_the_fermi_level_per_eV_per_atom_of_its_element": {"Au 5d": 0.062, "Zn 3d": 0.007, "Ga 4s": 0.052, "Ga 4p": 0.4}}, "ground_state": {"method": "r²SCAN", "program": "our DFT code", "energy_above_hull_meV_per_atom": 65, "magnetic_order": "none"}, "notes_on_the_results": {"notes": ["Within 1.5 eV of the Fermi level the density of states, per eV and atom and averaged over about 0.1 eV, is highest (0.39) at −1.15 eV. Within 1.5 eV of the Fermi level it is lowest (0.19) at the upper end of that range.", "The rest of the states lies in shells that aren't named, such as most elements' outer s, or in no orbital, as between the atoms. At the Fermi level it is so large that the named shells are a poor description. Most metals' empty p shells aren't projected on, so their neighbours' counts and shares take in part of that weight.", "The remaining notes are on the crystal's structure and ground state.", "The crystal's relaxation began in space group Cm with 4 atoms in the primitive cell, and ended within 0.03 Å of the higher symmetry of space group R3m."]}, "run_times": {"this_property": ["Our DFT code, r²SCAN single point with density of states (4 atoms, 800 k-points, 4,860-point k-mesh for the density of states): 29 s on 16 vCPUs (AMD EPYC)."]}}